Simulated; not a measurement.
{"property": "binding energies and charge levels of a defect pair", "host": "hafnon, HfSiO₄", "formula": "HfSiO4", "space_group": "I4_1/amd", "defect": "N on a site of O next to Si on a site of Hf", "symbol": "N_O–Si_Hf", "method": "The defects' values and the gaps are calculated by DFT, and not measured. The main ones are the hybrid HSE06's, with PBE0's and r²SCAN's beside them where those were obtained. The program is the DFT code, a plane-wave PAW code, at 420 eV, with one mean-value k-point in each supercell. In every functional the cell is held at r²SCAN's lattice, and the host's sites and the distances between them are r²SCAN's. At each charge r²SCAN relaxed many starts in the small cell (sites, bonds made or broken, spins and random moves), and the best of those in the main cell. HSE06 then relaxed the best few at the charges that might be stable, with further starts where a carrier might settle on one atom. PBE0, whose gap is wider, relaxed HSE06's lowest states again. Charged cells have Kumagai and Oba's correction (Phys. Rev. B 89, 195205), by our own code, with the static permittivity. Band edges are the perfect crystal's in the same functional, a hybrid's from a coarse mesh plus r²SCAN's change to a fine one, and they aren't shifted to the measured gap. As a check of the size, r²SCAN's lowest structures were relaxed again in the large cell. There is no spin–orbit coupling, dispersion term or vibrational energy. Each run's spin is collinear and fixed. Open shells with no net spin were tried only on dangling bonds in a covalent crystal, or where some moments had turned over by themselves. Holes on separate anions were mostly tried only with parallel spins, so their net spin is undecided.", "known_error": "Against 60 measured levels of pairs, most of them in Si and none a deep one in an oxide, this method's HSE06 missed by 0.09 eV on average and by at most 0.42, so close levels or spins may be in the wrong order, and 14 of the 60 came out metastable or at or beyond a band's edge. Against 18 measured binding energies HSE06 missed by 0.21 eV on average and by at most 0.74, nearly always binding too strongly. Other functionals' values weren't checked against measurements. Levels in wide-gap oxides and nitrides are probably less sure, since they move with the share of exact exchange. The large cell moved about 95% of r²SCAN's levels and bindings by 0.09 eV or less, though it tends to move a layered host's further. Searching 61 defects again, with three times the random moves, found a lower state in HSE06 for 5 of them, by 0.2 to 0.5 eV, and at 7 of 183 stable charges.", "definitions": "The two parts are nearest neighbours of their kinds of site, and an interstitial lies beside its partner or on an atom beside it. A binding energy is the separate parts' energy less the pair's, so it's positive where they attract. At a fixed charge the parts share it in the cheapest way that their counted states allow, which may leave a hole (h⁺) or an electron (e⁻) to the crystal. At a given Fermi level each has its own stable charge, and electrons come and go at that level. A neutral defect is the lowest of its neutral state and its charged ones with their carriers given to the crystal, at the band's edge or self-trapped. Each charge has the lowest sites, shape and spin that were found for it, so a level may join states on unlike sites. Levels are thermodynamic. Stable charges, structures and unlabelled values are HSE06's. A level at or just beyond an edge is of a localised state, and may lie inside the real gap, above all where HSE06's is too narrow. Another functional's values are for the same charges, from its own valence band, and may lie outside its own gap. They're left out where no such state was obtained in it, or its lowest isn't counted. A state isn't counted if a carrier has over 30% of its weight spread on the far half of the atoms, so shallow, hydrogen-like levels are missing, and such a donor or acceptor shows as charged across the gap. Nor is one in which the host breaks down at an extreme charge, by joining its anions with more holes than the parts bring or by further atoms leaving their sites, though most that have a milder charge's shape do count, as do most pairs with v_O at +2. Such states weren't searched in full. A state's energy is its cell's less the perfect cell's, with its electrons exchanged at the valence band's top and no reservoir for its atoms. Its nearest atoms are in Å from its middle. An atom's moment is the spin in its share of the cell, which can be a neighbour's dangling bond's. A small v is a vacancy.", "notes_with_values_in_HSE06_unless_they_name_another_method": ["Some of these results are doubtful; see the notes after them."], "band_gap_eV": {"HSE06": 7.24, "PBE0": 8.02, "r2SCAN": 6.0}, "binding_energies": {"at_fixed_charge": [{"reaction": "N_O(+5) + Si_Hf(0) → N_O–Si_Hf(+5)", "doubt": "Undecided, since in HSE06 it would move by -1.3 eV with the rearranged states that aren't counted.", "binding_eV": {"HSE06": 3.34, "PBE0": 3.35}}, {"reaction": "N_O(+4) + Si_Hf(0) → N_O–Si_Hf(+4)", "doubt": "Undecided, since in HSE06 it would move by -1.6 eV with the rearranged states that aren't counted.", "binding_eV": {"HSE06": 3.58, "PBE0": 3.59, "r2SCAN": 3.43, "r2SCAN_in_the_large_cell": 3.52}}, {"reaction": "N_O(+3) + Si_Hf(0) → N_O–Si_Hf(+3)", "doubt": "Undecided, since in HSE06 it would move by -1.1 eV with the rearranged states that aren't counted.", "binding_eV": {"HSE06": 4.08, "PBE0": 4.09, "r2SCAN": 3.81, "r2SCAN_in_the_large_cell": 3.87}}, {"reaction": "N_O(+1) + Si_Hf(0) → N_O–Si_Hf(+1)", "binding_eV": {"HSE06": 1.85, "PBE0": 1.85, "r2SCAN": 1.59, "r2SCAN_in_the_large_cell": 1.59}}, {"reaction": "N_O(0) + Si_Hf(0) → N_O–Si_Hf(0)", "binding_eV": {"HSE06": 0.78, "PBE0": 0.79, "r2SCAN": 0.79, "r2SCAN_in_the_large_cell": 0.78}}, {"reaction": "N_O(-1) + Si_Hf(0) → N_O–Si_Hf(-1)", "binding_eV": {"HSE06": 0.89, "PBE0": 0.89, "r2SCAN": 0.85, "r2SCAN_in_the_large_cell": 0.83}}, {"reaction": "N_O(-1) + Si_Hf(-1) → N_O–Si_Hf(-2)", "binding_eV": {"HSE06": 0.58, "PBE0": 0.58, "r2SCAN": 0.55, "r2SCAN_in_the_large_cell": 0.58}}, {"reaction": "N_O(-1) + Si_Hf(-2) → N_O–Si_Hf(-3)", "binding_eV": {"HSE06": -0.23, "PBE0": -0.23, "r2SCAN": -0.2, "r2SCAN_in_the_large_cell": -0.2}}], "by_fermi_level_in_HSE06": [{"fermi_level": "the valence band's top", "reaction": "N_O(+5) + Si_Hf(+2) + 2 e⁻ → N_O–Si_Hf(+5)", "doubt": "Undecided, since in HSE06 it would move by -1.9 eV with the rearranged states that aren't counted.", "binding_eV": {"HSE06": 2.34}}, {"fermi_level": "mid-gap", "reaction": "N_O(-1) + Si_Hf(0) → N_O–Si_Hf(-1)", "binding_eV": {"HSE06": 0.89}}, {"fermi_level": "the conduction band's bottom", "reaction": "N_O(-1) + Si_Hf(-2) → N_O–Si_Hf(-3)", "binding_eV": {"HSE06": -0.23}}], "between_neutral_defects_in_HSE06": {"binding_eV": {"HSE06": 0.78}, "with_their_carriers_in_the_crystal": []}, "further_apart_in_r2SCAN": {"charge": -1, "about": "Some pairings beyond nearest neighbours, on the nearest pair's kinds of site, each relaxed once at its spin, with no search. A negative energy means that it's bound more strongly.", "pairings": [{"sites_apart_Å": 4.04, "energy_above_the_nearest_pair_eV": {"r2SCAN": 0.76}}, {"sites_apart_Å": 4.24, "energy_above_the_nearest_pair_eV": {"r2SCAN": 0.72}}, {"sites_apart_Å": 4.35, "energy_above_the_nearest_pair_eV": {"r2SCAN": 0.8}}, {"sites_apart_Å": 4.53, "energy_above_the_nearest_pair_eV": {"r2SCAN": 0.6}}, {"sites_apart_Å": 4.89, "energy_above_the_nearest_pair_eV": {"r2SCAN": 0.74}}, {"sites_apart_Å": 4.89, "energy_above_the_nearest_pair_eV": {"r2SCAN": 0.75}}]}}, "stable_charges_in_HSE06": [5, 4, 3, 1, 0, -1, -2, -3], "charge_transition_levels": [{"transition": "(+5/+4)", "above_valence_band_eV": {"HSE06": 0.7, "PBE0": 1.08, "r2SCAN": -0.13, "r2SCAN_in_the_large_cell": 0.01}, "below_conduction_band_in_HSE06_eV": 6.54}, {"transition": "(+4/+3)", "above_valence_band_eV": {"HSE06": 0.77, "PBE0": 1.15, "r2SCAN": -0.1, "r2SCAN_in_the_large_cell": -0.07}, "below_conduction_band_in_HSE06_eV": 6.47}, {"transition": "(+3/+1)", "above_valence_band_eV": {"HSE06": 1.98, "PBE0": 2.37, "r2SCAN": 1.06, "r2SCAN_in_the_large_cell": 1.08}, "below_conduction_band_in_HSE06_eV": 5.26}, {"transition": "(+1/0)", "above_valence_band_eV": {"HSE06": 2.45, "PBE0": 2.83, "r2SCAN": 1.36, "r2SCAN_in_the_large_cell": 1.36}, "below_conduction_band_in_HSE06_eV": 4.79}, {"transition": "(0/-1)", "above_valence_band_eV": {"HSE06": 2.5, "PBE0": 2.9, "r2SCAN": 1.74, "r2SCAN_in_the_large_cell": 1.76}, "below_conduction_band_in_HSE06_eV": 4.74}, {"transition": "(-1/-2)", "above_valence_band_eV": {"HSE06": 5.51, "PBE0": 5.9, "r2SCAN": 4.62, "r2SCAN_in_the_large_cell": 4.58}, "below_conduction_band_in_HSE06_eV": 1.73}, {"transition": "(-2/-3)", "above_valence_band_eV": {"HSE06": 6.2, "PBE0": 6.6, "r2SCAN": 5.54, "r2SCAN_in_the_large_cell": 5.55}, "below_conduction_band_in_HSE06_eV": 1.04}], "levels_of_metastable_charges_between": [{"transition": "(+3/+2)", "above_valence_band_eV": {"HSE06": 2.12, "r2SCAN": 1.05}, "below_conduction_band_in_HSE06_eV": 5.12}, {"transition": "(+2/+1)", "above_valence_band_eV": {"HSE06": 1.84, "r2SCAN": 1.07}, "below_conduction_band_in_HSE06_eV": 5.4}], "parts_alone": {"N_O": {"stable_charges_in_HSE06": [5, 2, 1, 0, -1], "charge_transition_levels": [{"transition": "(+5/+2)", "above_valence_band_eV": {"HSE06": 0.94, "PBE0": 1.32}, "below_conduction_band_in_HSE06_eV": 6.3}, {"transition": "(+2/+1)", "above_valence_band_eV": {"HSE06": 1.12, "PBE0": 1.51, "r2SCAN": 0.16, "r2SCAN_in_the_large_cell": 0.14}, "below_conduction_band_in_HSE06_eV": 6.12}, {"transition": "(+1/0)", "above_valence_band_eV": {"HSE06": 1.39, "PBE0": 1.77, "r2SCAN": 0.56, "r2SCAN_in_the_large_cell": 0.55}, "below_conduction_band_in_HSE06_eV": 5.85}, {"transition": "(0/-1)", "above_valence_band_eV": {"HSE06": 2.6, "PBE0": 3.0, "r2SCAN": 1.8, "r2SCAN_in_the_large_cell": 1.8}, "below_conduction_band_in_HSE06_eV": 4.64}], "levels_of_metastable_charges_between": [{"transition": "(+5/+4)", "above_valence_band_eV": {"HSE06": 0.95, "PBE0": 1.32}, "below_conduction_band_in_HSE06_eV": 6.29}, {"transition": "(+4/+3)", "above_valence_band_eV": {"HSE06": 1.27, "PBE0": 1.65, "r2SCAN": 0.28, "r2SCAN_in_the_large_cell": 0.29}, "below_conduction_band_in_HSE06_eV": 5.97}, {"transition": "(+3/+2)", "above_valence_band_eV": {"HSE06": 0.61, "PBE0": 1.0, "r2SCAN": -0.26, "r2SCAN_in_the_large_cell": -0.26}, "below_conduction_band_in_HSE06_eV": 6.63}]}, "Si_Hf": {"stable_charges_in_HSE06": [2, 1, 0, -1, -2], "charge_transition_levels": [{"transition": "(+2/+1)", "above_valence_band_eV": {"HSE06": 0.39, "PBE0": 0.78, "r2SCAN": -0.32, "r2SCAN_in_the_large_cell": -0.33}, "below_conduction_band_in_HSE06_eV": 6.85}, {"transition": "(+1/0)", "above_valence_band_eV": {"HSE06": 0.61, "PBE0": 0.99, "r2SCAN": 0.08, "r2SCAN_in_the_large_cell": 0.09}, "below_conduction_band_in_HSE06_eV": 6.63}, {"transition": "(0/-1)", "above_valence_band_eV": {"HSE06": 5.2, "PBE0": 5.59, "r2SCAN": 4.33, "r2SCAN_in_the_large_cell": 4.34}, "below_conduction_band_in_HSE06_eV": 2.04}, {"transition": "(-1/-2)", "above_valence_band_eV": {"HSE06": 5.39, "PBE0": 5.79, "r2SCAN": 4.79, "r2SCAN_in_the_large_cell": 4.76}, "below_conduction_band_in_HSE06_eV": 1.85}]}}, "states": [{"method": "HSE06", "charge": 5, "stable_for_fermi_levels_eV": [0.0, 0.7], "net_spin_μB": 0, "structure": "One Si lies between the sites, with 4 O at 1.62 to 1.85 Å and 1 N at 1.95 Å. One N lies between the sites, with 2 O at 1.17 to 1.31 Å, 1 Si at 1.95 Å and 1 Hf at 2.85 Å. An 8-fold site of Hf is empty, 1.00 Å from the Si and 1.12 Å from the N. A 3-fold site of O is empty, 2.90 Å from the Si and 2.25 Å from the N. The two empty sites are 2.12 Å apart. Those two atoms are 1.95 Å apart. Of the host's other atoms, these have drawn together: O–Si from 3.30 to 1.76 Å and Si–O from 3.30 to 1.74 Å. Of the host's other atoms, these have drawn apart: O–Hf from 2.26 to 3.18 Å, Si–O from 1.62 to 2.80 Å and O–Hf from 2.26 to 3.12 Å.", "energy_eV": {"HSE06": 15269.78}, "of_which_Kumagai_Oba_correction_eV": 2.201, "nearest_atoms": ["Si -1.05 0.79 -0.27", "N -0.31 -0.92 0.30", "O -0.23 -1.87 -0.39", "O -0.25 -1.17 1.58", "O -0.45 2.23 -0.65", "O -2.51 0.23 0.22", "O -1.42 0.23 -1.87", "O -0.50 1.24 1.44", "O 1.03 0.10 -2.06", "Hf 3.05 0.07 -1.81", "O 4.17 0.05 0.25", "Si 3.63 0.05 1.75", "O 2.75 -1.18 2.29", "O 2.77 1.29 2.30", "Si -0.41 0.23 2.71", "O 2.92 -1.96 -1.25", "O 2.92 2.09 -1.26", "Si -0.22 0.13 -3.06", "Hf -0.32 -3.56 1.36", "Si -0.31 -4.00 -2.20", "O 4.72 0.04 3.13", "O -0.36 -5.05 -3.58"], "next_state_found": {"method": "HSE06", "higher_by_eV": {"HSE06": 0.35}, "net_spin_μB": 0, "structure": "One N lies between the sites, with 3 O at 1.32 to 1.43 Å and 1 Si at 1.97 Å. One Si lies 0.91 Å from an 8-fold site of Hf, with 4 O at 1.64 to 1.81 Å, 1 N at 1.97 Å and 1 Si at 2.52 Å. A 3-fold site of O is empty, 2.60 Å from the N and 2.61 Å from the Si. Those two atoms are 1.97 Å apart. Of the host's other atoms, these have drawn together: Si–O from 3.30 to 1.75 Å. Of the host's other atoms, these have drawn apart: O–Hf from 2.26 to 3.15 Å."}}, {"method": "HSE06", "charge": 4, "stable_for_fermi_levels_eV": [0.7, 0.77], "net_spin_μB": 1, "structure": "One N lies between the sites, with 2 O at 1.29 to 1.33 Å and 1 Si at 1.88 Å. One Si lies 0.81 Å from an 8-fold site of Hf, with 4 O at 1.63 to 1.94 Å, 1 N at 1.88 Å and 1 Si at 2.57 Å. A 3-fold site of O is empty, 2.05 Å from the N and 2.55 Å from the Si. Those two atoms are 1.88 Å apart. Of the host's other atoms, these have drawn together: Si–O from 3.30 to 1.75 Å. Of the host's other atoms, these have drawn apart: O–Hf from 2.26 to 3.15 Å. Its largest moments, in μB, are 0.61 on N and 0.22 on O.", "energy_eV": {"HSE06": 15270.483}, "of_which_Kumagai_Oba_correction_eV": 1.314, "nearest_atoms": ["N -0.61 0.23 0.76", "Si 0.52 1.14 -0.44", "O -1.87 0.51 0.65", "O -0.21 -0.35 1.89", "O 0.20 2.74 -0.36", "O 1.34 0.77 -1.86", "O 1.92 0.79 0.46", "O -0.95 0.78 -1.65", "O 0.03 2.12 2.18", "O 0.07 -3.84 -0.39", "Hf 0.08 -2.83 1.67", "Si 0.08 -3.29 -1.89", "Si 0.02 0.91 3.16", "Si 0.06 0.74 -2.94", "O 2.03 -2.49 1.09", "O 1.31 -2.42 -2.43", "O -1.16 -2.44 -2.45", "O -1.89 -2.51 1.10", "Si -3.28 0.62 1.68", "O 0.09 -4.39 -3.25"], "next_state_found": {"method": "HSE06", "higher_by_eV": {"HSE06": 0.03}, "net_spin_μB": 1, "structure": "One Si lies 0.87 Å from an 8-fold site of Hf, with 3 O at 1.61 to 1.66 Å and 1 N at 1.87 Å. One N lies between the sites, with 2 O at 1.29 to 1.34 Å and 1 Si at 1.87 Å. A 3-fold site of O is empty, 2.68 Å from the Si and 2.01 Å from the N. Those two atoms are 1.87 Å apart. Of the host's other atoms, these have drawn together: O–Si from 3.30 to 1.75 Å. Of the host's other atoms, these have drawn apart: O–Hf from 2.26 to 3.16 Å. Its largest moments, in μB, are 0.59 on N and 0.23 on O."}}, {"method": "HSE06", "charge": 3, "stable_for_fermi_levels_eV": [0.77, 1.98], "net_spin_μB": 0, "structure": "One Si lies 0.77 Å from an 8-fold site of Hf, with 4 O at 1.65 to 1.98 Å and 1 N at 1.84 Å. One N lies between the sites, with 2 O at 1.43 Å, 1 Si at 1.84 Å and 1 Hf at 2.93 Å. A 3-fold site of O is empty, 2.70 Å from the Si and 1.67 Å from the N. Those two atoms are 1.84 Å apart. Of the host's other atoms, these have drawn together: O–Si from 3.30 to 1.75 Å. Of the host's other atoms, these have drawn apart: O–Hf from 2.26 to 3.19 Å.", "energy_eV": {"HSE06": 15271.252}, "of_which_Kumagai_Oba_correction_eV": 0.566, "nearest_atoms": ["Si -1.32 0.57 0.04", "N 0.02 -0.59 -0.46", "O -0.57 -1.90 -0.49", "O 0.41 -0.22 -1.79", "O -2.85 0.09 0.43", "O -0.87 2.08 -0.45", "O -0.87 1.08 1.68", "O -2.00 0.18 -1.78", "Hf 2.68 -0.01 -1.54", "O 3.75 0.00 0.48", "Si 3.20 0.01 1.99", "O 2.36 1.26 2.52", "O 2.43 1.99 -1.00", "O 2.35 -1.22 2.55", "Si -0.88 0.02 -2.94", "O -0.81 -1.36 2.06", "O 2.51 -2.02 -1.04", "Si -0.68 -3.22 -1.52", "O 4.31 0.02 3.35"], "next_state_found": {"method": "HSE06", "higher_by_eV": {"HSE06": 0.26}, "net_spin_μB": 0, "structure": "One Si lies 0.80 Å from an 8-fold site of Hf, with 4 O at 1.65 to 1.90 Å and 1 N at 1.83 Å. One N lies between the sites, with 2 O at 1.42 to 1.47 Å, 1 Si at 1.83 Å and 1 Hf at 2.87 Å. A 3-fold site of O is empty, 2.76 Å from the Si and 1.85 Å from the N. Those two atoms are 1.83 Å apart. Of the host's other atoms, these have drawn together: O–Si from 3.30 to 1.76 Å. Of the host's other atoms, these have drawn apart: O–Hf from 2.26 to 3.19 Å."}}, {"method": "HSE06", "charge": 2, "stable_for_fermi_levels_eV": null, "net_spin_μB": 1, "structure": "One Si lies 0.52 Å from an 8-fold site of Hf, with 5 O at 1.76 to 1.91 Å, 1 N at 1.97 Å and 1 Si at 2.58 Å. One N lies between the sites, with 1 O at 1.39 Å and 2 Si at 1.97 Å. A 3-fold site of O is empty, 2.48 Å from the Si and 1.18 Å from the N. Those two atoms are 1.97 Å apart. Its largest moments, in μB, are 0.79 on N and 0.10 on O.", "energy_eV": {"HSE06": 15273.372}, "of_which_Kumagai_Oba_correction_eV": 0.145}, {"method": "HSE06", "charge": 1, "stable_for_fermi_levels_eV": [1.98, 2.45], "net_spin_μB": 0, "structure": "One Si lies 0.42 Å from an 8-fold site of Hf, with 5 O at 1.81 to 1.91 Å, 1 N at 1.86 Å and 1 Si at 2.62 Å. One N lies between the sites, with 1 O at 1.48 Å and 2 Si at 1.80 to 1.86 Å. A 3-fold site of O is empty, 2.36 Å from the Si and 1.11 Å from the N. Those two atoms are 1.86 Å apart.", "energy_eV": {"HSE06": 15275.214}, "of_which_Kumagai_Oba_correction_eV": -0.06, "nearest_atoms": ["Si 0.08 -1.17 0.71", "N -0.19 0.11 -0.61", "Si 0.05 1.78 -1.24", "O -0.94 -0.67 -1.62", "O 0.11 2.85 -0.04", "O 0.09 -2.18 2.21", "O 0.09 -2.80 -0.10", "O 1.93 -1.06 0.76", "O -1.81 -1.16 0.76", "O 0.07 0.15 2.10", "Hf 0.09 2.31 1.94", "Si 0.25 -1.01 -2.77", "O 1.57 -1.20 -1.96", "Si 0.09 -0.97 3.32", "O 1.29 2.05 -2.28", "O -1.12 2.10 -2.31", "O 2.16 2.21 1.44", "O -1.98 2.23 1.45"], "next_state_found": {"method": "HSE06", "higher_by_eV": {"HSE06": 0.62}, "net_spin_μB": 2, "structure": "One Si lies 0.49 Å from an 8-fold site of Hf, with 5 O at 1.78 to 1.96 Å, 1 N at 1.95 Å and 1 Si at 2.61 Å. One N lies 0.75 Å from a 3-fold site of O, with 2 Si at 1.87 to 1.95 Å and 2 O at 2.35 to 2.36 Å. Those two atoms are 1.95 Å apart. Its largest moments, in μB, are 1.59 on N, 0.14 on O and 0.14 on O."}}, {"method": "HSE06", "charge": 0, "stable_for_fermi_levels_eV": [2.45, 2.5], "net_spin_μB": 1, "structure": "One Si lies 0.50 Å from an 8-fold site of Hf, with 5 O at 1.80 to 2.00 Å, 1 N at 1.93 Å and 1 Si at 2.61 Å. One N lies 0.35 Å from a 3-fold site of O, with 2 Si at 1.78 to 1.93 Å and 1 Hf at 2.41 Å. Those two atoms are 1.93 Å apart. Its largest moments, in μB, are 0.89 on N.", "energy_eV": {"HSE06": 15277.667}, "of_which_Kumagai_Oba_correction_eV": 0, "nearest_atoms": ["Si 0.00 -0.87 0.43", "N 0.00 0.87 -0.43", "Si 0.00 2.23 -1.57", "O -1.80 -0.87 0.40", "O 1.80 -0.87 0.40", "O 0.00 -2.03 1.86", "O 0.00 0.28 1.91", "O 0.00 -2.68 -0.42", "Hf -0.01 2.39 1.44", "O 0.00 3.46 -0.49", "Si 0.00 -0.89 3.03", "O -1.32 -0.88 -2.21", "O 1.32 -0.88 -2.21", "O -1.22 2.32 -2.64", "O 1.21 2.32 -2.64", "O 2.06 2.38 0.99", "O -2.07 2.38 0.99"], "next_state_found": {"method": "HSE06", "higher_by_eV": {"HSE06": 0.07}, "net_spin_μB": 1, "structure": "One Si lies 0.63 Å from an 8-fold site of Hf, with 4 O at 1.74 to 1.90 Å, 1 N at 1.84 Å and 1 Si at 2.56 Å. One N lies 0.32 Å from a 3-fold site of O, with 2 Si at 1.79 to 1.84 Å and 1 Hf at 2.42 Å. Those two atoms are 1.84 Å apart. Its largest moments, in μB, are 0.87 on N."}}, {"method": "HSE06", "charge": -1, "stable_for_fermi_levels_eV": [2.5, 5.51], "net_spin_μB": 0, "structure": "One Si lies 0.70 Å from an 8-fold site of Hf, with 1 N at 1.72 Å, 4 O at 1.73 to 2.04 Å and 1 Si at 2.59 Å. One N lies on a 3-fold site of O, with 2 Si at 1.67 to 1.72 Å and 1 Hf at 2.22 Å. Those two atoms are 1.72 Å apart.", "energy_eV": {"HSE06": 15280.165}, "of_which_Kumagai_Oba_correction_eV": 0.299, "nearest_atoms": ["Si 0.00 0.75 0.41", "N 0.00 -0.75 -0.41", "Si 0.00 -1.94 -1.59", "O 0.00 -0.06 1.94", "O -1.77 1.11 0.35", "O 1.77 1.11 0.35", "O 0.00 2.29 1.75", "Hf 0.00 -2.14 1.32", "O 0.00 -3.26 -0.58", "Si 0.00 1.22 2.96", "O 0.00 3.26 -0.52", "O -2.10 -2.16 0.96", "O 2.11 -2.16 0.96", "O 1.20 -2.05 -2.71", "O -1.20 -2.05 -2.72"], "next_state_found": {"method": "HSE06", "higher_by_eV": {"HSE06": 0.12}, "net_spin_μB": 0, "structure": "One Si lies 0.64 Å from an 8-fold site of Hf, with 1 N at 1.74 Å, 4 O at 1.75 to 1.99 Å and 1 Si at 2.57 Å. One N lies on a 3-fold site of O, with 2 Si at 1.68 to 1.74 Å and 1 Hf at 2.25 Å. Those two atoms are 1.74 Å apart."}}, {"method": "HSE06", "charge": -2, "stable_for_fermi_levels_eV": [5.51, 6.2], "net_spin_μB": 1, "structure": "One Si lies 0.66 Å from an 8-fold site of Hf, with 1 N at 1.68 Å and 2 O at 1.77 to 1.79 Å. One N lies on a 3-fold site of O, with 2 Si at 1.65 to 1.68 Å and 1 Hf at 2.15 Å. Those two atoms are 1.68 Å apart. Its largest moments, in μB, are 0.61 on Si.", "energy_eV": {"HSE06": 15285.672}, "of_which_Kumagai_Oba_correction_eV": 0.883, "nearest_atoms": ["Si -0.10 0.78 0.28", "N 0.10 -0.78 -0.28", "Si 0.18 -1.95 -1.45", "O -1.82 1.16 0.46", "O 0.11 0.18 1.95", "Hf 0.20 -2.00 1.49", "O 0.22 -3.23 -0.42", "O 2.35 1.25 0.42", "O -1.09 1.29 -2.01", "O 0.18 2.68 2.17", "O -1.91 -2.04 1.15", "O 0.18 3.52 -0.33", "O -1.01 -2.01 -2.56", "Si 0.20 1.39 3.06", "O 1.41 -1.97 -2.54", "O 2.30 -2.00 1.13", "O 1.54 1.31 -2.10"], "next_state_found": {"method": "HSE06", "higher_by_eV": {"HSE06": 0.11}, "net_spin_μB": 1, "structure": "One N lies on a 3-fold site of O, with 2 Si at 1.65 to 1.68 Å and 1 Hf at 2.16 Å. One Si lies 0.66 Å from an 8-fold site of Hf, with 1 N at 1.68 Å and 2 O at 1.75 to 1.83 Å. Those two atoms are 1.68 Å apart. Its largest moments, in μB, are 0.61 on Si."}}, {"method": "HSE06", "charge": -3, "stable_for_fermi_levels_eV": [6.2, 7.24], "net_spin_μB": 0, "structure": "One Si lies 0.43 Å from an 8-fold site of Hf, with 1 N at 1.73 Å and 6 O at 2.14 to 2.73 Å. One N lies on a 3-fold site of O, with 2 Si at 1.64 to 1.73 Å and 1 Hf at 2.10 Å. Those two atoms are 1.73 Å apart.", "energy_eV": {"HSE06": 15291.87}, "of_which_Kumagai_Oba_correction_eV": 1.695, "nearest_atoms": ["Si 0.00 0.85 0.19", "N 0.00 -0.85 -0.19", "Si 0.01 -2.01 -1.35", "Hf 0.01 -1.97 1.58", "O 0.00 0.03 2.17", "O -2.21 1.15 0.50", "O 2.24 1.17 0.49", "O 0.01 -3.31 -0.35", "O -1.32 1.25 -2.00", "O 1.34 1.25 -2.01", "O 0.00 3.54 -0.23", "O 0.01 2.65 2.33", "O -2.11 -2.06 1.24", "O -1.20 -2.03 -2.47", "O 2.12 -2.06 1.24", "O 1.22 -2.04 -2.47"]}, {"method": "HSE06", "charge": -4, "stable_for_fermi_levels_eV": null, "net_spin_μB": 1, "structure": "One Si lies between the sites, with 2 O at 1.68 to 1.83 Å, 1 N at 1.69 Å and 1 Si at 2.49 Å. One N lies on a 3-fold site of O, with 2 Si at 1.67 to 1.69 Å and 1 Hf at 2.18 Å. An 8-fold site of Hf is empty, 1.91 Å from the Si and 2.10 Å from the N. Those two atoms are 1.69 Å apart. Its largest moments, in μB, are 0.42 on Hf, 0.14 on Si and 0.12 on Si.", "energy_eV": {"HSE06": 15300.222}, "of_which_Kumagai_Oba_correction_eV": 2.727}, {"method": "HSE06", "charge": -5, "stable_for_fermi_levels_eV": null, "net_spin_μB": 0, "structure": "One Si lies between the sites, with 1 O at 1.70 Å, 1 N at 1.72 Å, 2 Si at 2.35 to 2.63 Å and 1 Hf at 2.54 Å. One N lies on a 3-fold site of O, with 2 Si at 1.66 to 1.72 Å and 1 Hf at 2.17 Å. An 8-fold site of Hf is empty, 2.06 Å from the Si and 2.11 Å from the N. Those two atoms are 1.72 Å apart.", "energy_eV": {"HSE06": 15306.896}, "of_which_Kumagai_Oba_correction_eV": 4.0}], "search": {"charges_tried": [-5, -4, -3, -2, -1, 0, 1, 2, 3, 4, 5, 6, 7], "r2SCAN_relaxations_in_the_small_cell": 864, "r2SCAN_relaxations_in_the_main_cell": 112, "HSE06_relaxations": 52}, "host_crystal": {"lattice": "relaxed in r²SCAN", "primitive_cell_Å": ["3.2908 3.2908 2.9857", "-3.2908 -3.2908 2.9857", "3.2908 -3.2908 -2.9857"], "atoms_Å": ["Hf 0.0000 -1.6454 0.7464", "Hf 3.2908 -1.6454 2.2393", "Si 3.2908 -1.6454 -0.7464", "Si 0.0000 -1.6454 3.7321", "O 3.2908 -2.8605 -1.8219", "O 0.0000 -0.4302 4.8076", "O 1.2151 -1.6454 2.6566", "O 2.0756 -1.6454 0.3291", "O 0.0000 -3.7210 1.1637", "O 3.2908 0.4302 1.8219", "O -1.2151 -1.6454 2.6566", "O 4.5059 -1.6454 0.3291"], "static_permittivity_in_r2SCAN_xx_yy_zz": [11.6, 11.6, 11.6], "supercells": {"small": {"atoms": 96, "nearest_image_Å": 11.1}, "main": {"atoms": 180, "nearest_image_Å": 13.7, "matrix": [[3, 1, 1], [-1, 0, 2], [-2, -3, -2]], "k_point": [0.23, -0.23, 0.25]}, "large": {"atoms": 360, "nearest_image_Å": 15.9}}}, "notes_on_the_results": {"notes_with_values_in_HSE06_unless_they_name_another_method": ["N_O–Si_Hf(+5) moves, in r²SCAN, by -0.22 eV in the large cell, so its energy isn't converged with the size.", "N_O–Si_Hf(+5) fits a point charge poorly, so its correction may be off by 0.3 eV, by a rough estimate.", "N_O–Si_Hf(+4) fits a point charge poorly, so its correction may be off by 0.2 eV, by a rough estimate.", "N_O(+5) has a charge correction of 3.1 eV, so its energy is less sure.", "N_O(+5) fits a point charge poorly, so its correction may be off by 0.2 eV, by a rough estimate.", "N_O(+3) has another spin within 0.1 eV, so its spin is undecided.", "N_O(+1) has another spin within 0.1 eV, so its spin is undecided.", "As the cell gives it, N_O would also take the charge -3 within 0.3 eV of the conduction band. That isn't counted, as those electrons may be the host's own, and so may those of any level as near to that band.", "N_O(+3) has a state in which atoms of the host have joined or left their sites, which isn't counted, whether the host or a guest holds the further holes. It would lie under the less positive charges for a Fermi level below 1.42 eV.", "N_O(+4) has a state in which atoms of the host have joined or left their sites, which isn't counted, whether the host or a guest holds the further holes. It would lie under the less positive charges for a Fermi level below 1.50 eV.", "N_O(+5) has a state in which atoms of the host have joined or left their sites, which isn't counted, whether the host or a guest holds the further holes. It would lie under the less positive charges for a Fermi level below 1.27 eV. The state that is given lies 1.14 eV above it.", "As the cell gives it, Si_Hf would also take the charge -4 within 0.3 eV of the conduction band. That isn't counted, as those electrons may be the host's own, and so may those of any level as near to that band.", "Si_Hf(-6) has a state in which atoms of the host have left their sites to take the further electrons, which isn't counted. It would lie under the more positive charges for a Fermi level above 7.22 eV.", "Si_Hf(+2) has a state in which atoms of the host have joined or left their sites to take the further holes, which isn't counted. It would lie under the less positive charges for a Fermi level below 0.88 eV. The state that is given lies 0.77 eV above it."]}, "run_times": ["search of many r²SCAN relaxations, four at a time, in the small cell, 15 runs (96 atoms): 1,278 to 7,409 s each on 16 vCPUs (AMD EPYC, Intel Xeon).", "r²SCAN relaxation, in the main cell, 119 runs: 76 to 721 s each on 8 vCPUs (AMD EPYC, Intel Xeon).", "HSE06 band edges, in the primitive cell (12 atoms): 20 s on 32 vCPUs (AMD EPYC).", "r²SCAN band edges, in the primitive cell, 2 runs (12 atoms): 6 to 15 s each on 32 vCPUs (AMD EPYC).", "HSE06 relaxation, in the main cell, 53 runs: 7 to 24 s each on one H100.", "r²SCAN relaxation, in the large cell, 9 runs: 5 to 17 s each on one H100.", "PBE0 relaxation, in the main cell, 9 runs: 6 to 11 s each on one H100.", "PBE0 band edges, in the primitive cell (12 atoms): 15 s on 32 vCPUs (AMD EPYC)."]}